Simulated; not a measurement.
{"formula": "NiCuIn4", "space_group": "I4/mcm", "property": "electric field gradients and quadrupole couplings", "method": {"name": "r²SCAN", "program": "dft", "known_error": "In our tests on 74 crystals, 83 quadrupole couplings of various elements lay typically 10% from the measured ones, and within 25% four times in five, though small ones can be far off."}, "notes": ["The gradients are for atoms at rest. Vzz is the tensor's principal value of largest size. A coupling is the size of eQVzz/h, for the isotope's tabulated quadrupole moment Q (Stone, IAEA, INDC(NDS)-0833, 2021).", "Spin–orbit coupling is left out, which can move the gradients at and beside In. In our tests it moved some heavy elements' by next to nothing, and Bi's in Bi₂Se₃ by over half."], "caution": "Some of these results are doubtful; see the notes after them.", "structure": {"cell": {"a": 6.304, "c": 11.664}, "sites": [["Ni", "4a", 0, 0, 0.25], ["Cu", "4c", 0, 0, 0], ["In", "16l", 0.1824, 0.6824, 0.1306]], "relaxed_in": "r²SCAN", "starting_structure": "a calculated one from the Alexandria database"}, "values": {"sites": {"Ni": {"Vzz_1e21_V_per_m2": null}, "Cu": {"Vzz_1e21_V_per_m2": -1.24, "asymmetry": 0.0, "Vzz_axis": "along c (towards a neighbouring Ni)", "isotope": "63Cu", "quadrupole_coupling_size_MHz": 6.59, "highest_NQR_line_MHz": 3.3}, "In": {"Vzz_1e21_V_per_m2": 14.0, "asymmetry": 0.61, "isotope": "115In", "quadrupole_coupling_size_MHz": 260, "highest_NQR_line_MHz": 42.1}}}, "ground_state": {"method": "r²SCAN", "program": "dft", "energy_above_hull_meV_per_atom": 63, "magnetic_order": "none"}, "notes_on_the_results": {"notes": ["In 10²¹ V/m², Vzz comes out as +0.12 (asymmetry 0.00) at Ni. That isn't given as a value, since it changes much with the k-points.", "By Löwdin's projections, Cu's d orbitals hold 9.75 electrons, and dxy + dx²−y² − (dxz + dyz)/2 − dz² is −0.01, with z along the axis of Vzz. These counts move charge from anions to cations, so they compare only between sites with like neighbours, and to about 0.03 electron. A positive imbalance makes Vzz more positive, but uneven p orbitals, which aren't counted, often outweigh it.", "At In, a coarser mesh of k-points may change the gradient by up to a quarter, or by 0.04 × 10²¹ V/m² where it is small."]}, "run_times": {"this_property": ["r²SCAN single point with electric field gradients (12 atoms, 800 k-points): 17 s on 16 vCPUs (Intel Xeon).", "r²SCAN single point with electric field gradients (12 atoms, 432 k-points): 18 s on 4 vCPUs (AMD EPYC).", "r²SCAN single point (12 atoms, 432 k-points): 24 s on 4 vCPUs (AMD EPYC).", "Together these used 7.3 vCPU-minutes."]}}